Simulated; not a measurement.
{"formula": "KNpPuBr6", "space_group": "P-31c", "property": "orbital make-up of the electronic states", "method": {"name": "r²SCAN+U (U = 1 eV on Np and 1 eV on Pu), with Löwdin's projections of the states", "program": "dft", "known_error": "We haven't tested it with a U on an f shell, and without a U another choice of orbitals often changes a share by 10 to 60% of itself, and typically moves a centre by 0.1 eV, or by 0.3 for an early metal's d and 0.7 for a metal's p."}, "notes": ["The DFT code projects the states on free atoms' orbitals, made orthogonal by Löwdin's method, and our own script averages over energy, so counts and shares are approximate.", "A shell's centre is the mean energy of the middle 80% of its filled states, over all its element's atoms, and its marks are the means around their 10% and 90% points. Its count includes its share of the bonds, so a formally empty shell has one too.", "Energies are from the valence-band top, and states are counted down to −12 eV, or −17 for K 3p, Np 6d, Pu 6d and Br 4p. A shell may have gaps between its marks, so its centre is a mean and needn't be a level. Weight in a distant band can pull a mark far out, and the centre too.", "The U lowers the filled states of the shell that it acts on and raises the empty ones, so these figures depend on its size.", "In reality the 5f states of Np and Pu are much changed by spin–orbit coupling and by correlation, which are left out, so their figures are only a rough guide.", "The shares of the highest filled and the lowest empty state are means over any states that are degenerate with them. Those within 0.3 eV can differ, since a flatter band nearby can outweigh that state.", "The rest of the states lies in shells that aren't named, such as most elements' outer s, or in no orbital, as between the atoms. Most metals' empty p shells aren't projected on, so their neighbours' counts and shares take in part of that weight.", "The d shells of Np and Pu are wide enough to take in part of the neighbours' states, so their weight in the filled states can be too high.", "These states are calculated without spin–orbit coupling, which would split Br 4p.", "The remaining notes are on the crystal's structure and ground state.", "The ground state's moments on neptunium and plutonium are the spins alone, without the orbital moments that spin–orbit coupling brings. The real moments on neptunium and plutonium, and their order, may be quite different, or they may vanish.", "With spin–orbit coupling a gap in r²SCAN+U is usually too narrow, so it needn't be nearer the real one than the gap without.", "r²SCAN+U can choose the wrong magnetic order, or give one to a crystal that really has none."], "caution": "The crystal's structure or ground state is in some doubt; see the notes after the results.", "values": {"filled_shells": {"K 3p": {"electrons_per_atom": 6.0, "centre_eV": -15.54, "lower_mark_eV": -15.6, "upper_mark_eV": -15.5}, "Np 6d": {"electrons_per_atom": 1.6, "centre_eV": null, "lower_mark_eV": null, "upper_mark_eV": -4.1}, "Np 5f": {"electrons_per_atom": 4.2, "centre_eV": -2.43, "lower_mark_eV": -3.8, "upper_mark_eV": -2.2}, "Pu 6d": {"electrons_per_atom": 1.3, "centre_eV": null, "lower_mark_eV": null, "upper_mark_eV": -4.4}, "Pu 5f": {"electrons_per_atom": 5.9, "centre_eV": -0.36, "lower_mark_eV": -0.9, "upper_mark_eV": 0.0}, "Br 4p": {"electrons_per_atom": 5.4, "centre_eV": -4.77, "lower_mark_eV": -5.6, "upper_mark_eV": -4.1}}, "shares_within_0.3_eV_of_the_valence_band_top_percent": {"Pu 5f": 95, "Np 5f": 1, "Br 4p": 1, "Np 6d": 1, "the rest": 1}, "shares_within_0.3_eV_of_the_conduction_band_bottom_percent": {"Np 5f": 89, "Pu 6d": 3, "Br 4p": 3, "Pu 5f": 2, "Np 6d": 1, "the rest": 1}, "shares_of_the_highest_filled_state_percent": {"Pu 5f": 94, "Br 4p": 2, "Np 5f": 2, "Np 6d": 1, "the rest": 1}, "shares_of_the_lowest_empty_state_percent": {"Np 5f": 89, "Pu 6d": 5, "Br 4p": 2, "Pu 5f": 1, "the rest": 2}, "other_spins_edge_below_the_valence_band_top_eV": 3.96, "other_spins_edge_above_the_conduction_band_bottom_eV": 0.88, "top_and_bottom_have_opposite_spins": false}, "structure": {"cell": {"a": 7.65, "c": 14.003}, "sites": [["K", "2b", 0, 0, 0], ["Np", "2c", "1/3", "2/3", 0.25], ["Pu", "2d", "2/3", "1/3", 0.25], ["Br", "12i", 0.0095, 0.3678, 0.1299]], "relaxed_in": "r²SCAN+U (U = 1 eV on Np and 1 eV on Pu)", "starting_structure": "a calculated one from the Alexandria database"}, "ground_state": {"method": "r²SCAN+U", "program": "dft", "energy_above_hull_meV_per_atom": 20, "magnetic_order": "ferromagnetic", "kind_of_order_is_decided_in_this_method": false}, "notes_on_the_results": {"notes": ["Part of Np 6d lies far down, among the s bands, which pull its lower mark down to −15.4 eV, and can pull its centre too, which comes out at −6.06 eV, so neither is given as a value.", "Part of Pu 6d lies far down, among the s bands, which pull its lower mark down to −16.9 eV, and can pull its centre too, which comes out at −6.71 eV, so neither is given as a value.", "The highest energy at which K 3p holds most of the states is −15.52 eV, and the next band begins 9.45 eV above that.", "The remaining notes are on the crystal's structure and ground state.", "The lowest calculated mixture of competing phases rests on the fitted energy of Np, with which that metal's compounds can be off by 1 eV for each of its atoms. Alloys and other metal-rich compounds of Np are left out in r²SCAN+U, and one of them might lower the mixture.", "The magnetic order is undecided, since the lowest states are too close to rank with confidence.", "The electrons with a U may settle in several states, and this is the lowest that a search found in this cell."]}, "run_times": {"this_property": ["r²SCAN+U single point with density of states (18 atoms, 75 k-points, 324-point k-mesh for the density of states, spin-polarised): 2.2 min on 16 vCPUs (Intel Xeon)."]}}